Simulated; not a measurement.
{"formula": "V4W3Fe", "space_group": "P4/mmm", "property": "altermagnetism and spin splitting", "method": {"name": "r²SCAN", "program": "dft", "known_error": "Its classing of a given order agreed with a second analysis for all 137 antiferromagnets in our tests, so it is as sure as the calculated order and structure."}, "notes": ["The values leave out spin–orbit coupling.", "The remaining notes are on the crystal's structure and ground state.", "r²SCAN puts the magnetic metals Cr, Fe and Co too low in energy beside many of their compounds, so one that has been made can seem unstable, most of all where that element is among its competing phases.", "r²SCAN can give a metal moments that are too large, or that the real one lacks, and can choose the wrong order."], "caution": "The crystal's structure or ground state is in some doubt; see the notes after the results.", "values": {"is_altermagnet": false, "largest_spin_moment_within_a_sphere_μB": 2.4}, "structure": {"cell": {"a": 3.045, "c": 12.094}, "sites": [["V", "2g", 0, 0, 0.128], ["V", "2g", 0, 0, 0.3811], ["W", "1c", 0.5, 0.5, 0], ["W", "2h", 0.5, 0.5, 0.2552], ["Fe", "1d", 0.5, 0.5, 0.5]], "relaxed_in": "r²SCAN", "starting_structure": "a calculated one from the Alexandria database"}, "ground_state": {"method": "r²SCAN", "program": "dft", "energy_above_hull_meV_per_atom": 24, "magnetic_order": "antiferromagnetic", "kind_of_order_is_decided_in_this_method": false}, "notes_on_the_results": {"notes": ["In the calculated order, spins are opposed in all of the Fe–V2 pairs at 2.59 Å and in none of the V2–V2 pairs at 2.88 Å. An element's sites are numbered as they come in the structure. The real crystal's pattern can be another.", "It isn't an altermagnet, since a translation takes one spin's atoms to the other's, which makes the two spins' bands the same at every k-point. None of the orders that were searched is one.", "The remaining notes are on the crystal's structure and ground state.", "The magnetic order is undecided, since the lowest states are too close to rank with confidence."]}}